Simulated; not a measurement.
{"formula": "Li8N2Te", "space_group": "I4_1md", "property": "large polarons", "method": {"name": "r²SCAN, by Fröhlich's model and Feynman's solution of it, from the band masses, the Born charges and the vibrations at Γ", "program": "dft", "known_error": "In our tests on six simple semiconductors and halides, the electrons' coupling lay within 20% of the value that follows from measurements in five (listed by Devreese, arXiv:cond-mat/0004497) and was half of it in CuCl (whose measured phonon we took from memory), and holes, edges of d or f bands and compounds of Pb, Bi or Po weren't tested."}, "notes": ["Spin–orbit coupling is left out. Where an edge is made of the levels of Te, other than s levels, it can change that carrier's mass severalfold, and the other values change with the mass.", "Masses are in electron masses, at the polar phonons' energy from each band edge, and α is the Fröhlich coupling. The model leaves out short-range forces, which can trap a carrier whatever its α.", "Here k is in the reciprocal vectors of the cell that is given.", "The remaining notes are on the crystal's structure and ground state.", "The gap in r²SCAN is typically 20 to 30% too narrow, by our tests."], "structure": {"cell": {"a": 7.167, "c": 10.191}, "sites": [["Li", "4a", 0, 0, 0], ["Li", "4a", 0, 0, 0.4178], ["Li", "8b", 0, 0.1542, 0.1845], ["Li", "16c", 0.1861, 0.2456, 0.5476], ["N", "8b", 0, 0.269, 0.3759], ["Te", "4a", 0, 0, 0.7296]], "relaxed_in": "r²SCAN", "starting_structure": "a calculated one from the Materials Project"}, "values": {"electron_frohlich_coupling": 1.73, "electron_polaron_binding_meV": 84, "electron_polaron_mass_m_e": 0.81, "hole_frohlich_coupling": 3.15, "hole_polaron_binding_meV": 155, "hole_polaron_mass_m_e": null, "mean_longitudinal_polar_phonon_meV": 47}, "ground_state": {"method": "r²SCAN", "program": "dft", "energy_above_hull_meV_per_atom": 0, "magnetic_order": "none"}, "notes_on_the_results": {"notes": ["ε∞ is 5.48 and ε₀ is 15.1, and 1/ε∞ − 1/ε₀, as a mean over directions, is 0.116. The longitudinal polar modes that screen most lie between 17 and 77 meV. One mean stands for them only roughly.", "Electrons, at the zone-boundary point k = (0.5, 0, 0.5): the conductivity mass is 0.51, and α uses ⟨√m⟩² = 0.70. Summed over the polar modes, α is 1.73, and with a mean phonon of 47 meV the length √(ħ/2mω) is 10.7 Å. The polaron is bound by 83.9 meV, and its mass is 0.81. With the band's anisotropy, the coupling adds to the polaron's mass, to first order, as α = 2.42 would in a round band. By direction and band, the masses run from about 0.21 to 3.7 or more, so one mass stands for them only roughly. Another valley at a point near k = (0, 0, 0.69), 0.10 eV further from the gap, is left out.", "Holes, at Γ: the conductivity mass is 2.6, and α uses ⟨√m⟩² = 2.3, over 3 bands. Summed over the polar modes, α is 3.15, and with a mean phonon of 47 meV the length √(ħ/2mω) is 5.9 Å. The polaron is bound by 155 meV, and its mass is 5.1. The bands' mixing, which is left out, would make the polaron heavier. By direction and band, the masses run from about 0.37 to 4.9 or more, so one mass stands for them only roughly. So heavy a carrier, with so short a length, may really be a small polaron, which this model doesn't describe. The band is no ellipsoid, and by a rough estimate its warping could change the polaron's mass by over a fifth. So the polaron's mass counts as no value.", "Each band within 0.12 eV of an edge is calculated out to 0.4 Å⁻¹ from it, and interpolated smoothly between the calculated directions. The conductivity mass is from the carriers' mean squared speed in those bands, by Boltzmann's weights. Their kT is set to two fifths of the phonons' energy, so that a parabolic band's current would be carried at that energy.", "For the coupling and the range of masses, a band is taken as a parabola in each direction, which understates α and the polaron's mass where it flattens further out. Where it doesn't reach the phonons' energy, the parabola is fitted where it comes nearest to that, and is rough. In the coupling, a split-off band counts by its Boltzmann factor at 300 K, or is left out if it's over 0.04 eV away and flat in some direction. A polaron's mass is the conductivity mass times the factor that Feynman's whole solution gives for the ellipsoid that best fits its band."]}, "run_times": {"this_property": ["r²SCAN DFPT Γ-point phonons, permittivity and Born charges with their ground state (22 atoms, 75 k-points, further k-points of its own for the field's response): 39 s on 16 vCPUs (AMD EPYC).", "r²SCAN single point with band energies, 2 runs (22 atoms, 75 k-points): 10 s (bands at 49 k-points) and 21 s (bands at 105 k-points) on 16 vCPUs (Intel Xeon).", "r²SCAN single point with band energies, 2 runs (22 atoms, 75 k-points): 20 s (bands at 10 k-points) and 20 s (bands at 12 k-points) on 4 vCPUs (Intel Xeon).", "Together these used 21 vCPU-minutes."]}}